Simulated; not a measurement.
{"formula": "Co2V2O7", "space_group": "P2_1/c", "property": "band gap and magnetic moments under pressure", "method": {"name": "r²SCAN+U (U = 2.3 eV on Co and 1 eV on V), from cells of slightly less and more volume with the shape and atoms relaxed, at 0 K", "program": "dft", "known_error": "In our tests of r²SCAN on nine mostly stiff crystals without moments, the gap's dE/d ln V was on average 1.0 eV from the measured one and its dE/dP 7 meV per GPa, though a soft crystal's error per GPa can be many times that, and those tests say nothing of a magnet's slopes."}, "notes": ["The remaining notes are on the crystal's structure and ground state.", "In our tests on oxides, the gap in r²SCAN with a U missed measured ones by 0.5 eV on average, and was about as often too wide as too narrow.", "r²SCAN+U can choose the wrong magnetic order, or give one to a crystal that really has none."], "structure": {"cell": {"a": 6.61, "b": 8.365, "c": 9.477, "beta": 100.61}, "sites": [["Co", "4e", 0.1462, 0.1215, 0.4636], ["Co", "4e", 0.3058, 0.1118, 0.1798], ["V", "4e", 0.194, 0.0195, 0.8136], ["V", "4e", 0.3612, 0.7418, 0.031], ["O", "4e", 0.0281, 0.0798, 0.2471], ["O", "4e", 0.1484, 0.6224, 0.9943], ["O", "4e", 0.1727, 0.1305, 0.9596], ["O", "4e", 0.2521, 0.1418, 0.6834], ["O", "4e", 0.3235, 0.6258, 0.6515], ["O", "4e", 0.3922, 0.6305, 0.3769], ["O", "4e", 0.4291, 0.1287, 0.3972]], "relaxed_in": "r²SCAN+U (U = 2.3 eV on Co and 1 eV on V)", "starting_structure": "a measured one from the Crystallography Open Database"}, "values": {"gap_slope_with_pressure_meV_per_GPa": -18.1, "gap_slope_with_log_volume_eV": 1.95, "least_direct_gap_slope_with_log_volume_eV": 1.95, "log_moment_slope_with_log_volume": 0.08, "hydrostatic_bulk_modulus_GPa": 108}, "ground_state": {"method": "r²SCAN+U", "program": "dft", "energy_above_hull_meV_per_atom": 0, "band_gap_eV": 2.57, "magnetic_order": "antiferromagnetic"}, "notes_on_the_results": {"notes": ["With 2% less and more volume (steps of 0.02 in ln V), and the shape and atoms relaxed, in the same magnetic order, the pressure changes by +2.22 and −2.09 GPa, which is a bulk modulus of 108 GPa. Each 1% of volume changes a by 0.39%, b by 0.30% and c by 0.36%, and the angles too.", "The r²SCAN+U gap changes by −38 meV when squeezed and by +40 meV when stretched, so dE/d ln V is 1.95 eV and dE/dP is −18.1 meV per GPa.", "The gap stays direct, so the least direct gap has nearly the same slope.", "The integral of the spin density's size, which is 0.53 μB per atom, changes by −0.17% when squeezed and by +0.17% when stretched, so d ln m/d ln V is 0.08."]}, "run_times": {"this_property": ["r²SCAN+U relaxation in a fixed cell, 7 runs (44 atoms, 72 k-points, spin-polarised): from 4.6 min (4 steps) to 6.4 min (5 steps) on 16 vCPUs (AMD EPYC), summing to 38 min.", "r²SCAN+U single point with band energies, 3 runs (44 atoms, 72 k-points, bands at 49 k-points, spin-polarised): 2.2 to 2.6 min each on 16 vCPUs (AMD EPYC), summing to 7.2 min.", "Together these used 12 vCPU-hours."]}}